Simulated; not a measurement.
{"formula": "Y4RuRh", "space_group": "C2/c", "property": "plasma frequency and Fermi velocity", "method": {"name": "r²SCAN", "program": "Our DFT code and BoltzTraP2 26.3.1", "known_error": "In our tests on 28 metals, its plasma frequencies missed the measured ones by 13% in the median and were mostly too high, most of all in the magnets Fe and FeSn, at 1.7 and 2.6 times the measured."}, "notes": ["BoltzTraP2 interpolated the bands from 1499 irreducible k-points. The sums over the Fermi surface are at 300 K, without spin–orbit coupling. The plasma frequency is Drude's, unscreened. All electrons are taken to have one mean free path λ, which isn't calculated. Correlations that make electrons heavier are left out."], "structure": {"cell": {"a": 8.952, "b": 13.023, "c": 6.343, "beta": 125.17}, "sites": [["Y", "8f", 0.1329, 0.1756, 0.1035], ["Y", "8f", 0.1972, 0.4358, 0.2636], ["Ru", "4e", 0, 0.9999, 0.25], ["Rh", "4e", 0, 0.6359, 0.25]], "relaxed_in": "r²SCAN", "starting_structure": "a calculated one from the Alexandria database"}, "values": {"plasma_frequency_eV": 2.07, "rms_fermi_velocity_1e5_m_per_s": 2.72, "resistivity_times_mean_free_path_1e-16_ohm_m2": 34.1, "lowest_plasma_frequency_eV": 1.54, "highest_plasma_frequency_eV": 2.38, "resistivity_times_mean_free_path_along_best_axis_1e-16_ohm_m2": 25.9, "resistivity_times_mean_free_path_along_worst_axis_1e-16_ohm_m2": 57.3}, "ground_state": {"method": "r²SCAN", "program": "our DFT code", "energy_above_hull_meV_per_atom": 19, "magnetic_order": "none"}, "repeats": [{"of": "a sum over the Fermi surface", "report": ["Fermi surface at 300 K, on the structure that our DFT code relaxed, by BoltzTraP2 on VASP's bands in r²SCAN without spin–orbit coupling.", "The plasma frequency is 2.38 eV at 19° from the normal to the ab plane, 2.18 at 19° from a and 1.55 along b, with a root mean square of 2.07. The root-mean-square velocity is 2.73 × 10⁵ m/s. On its own k-mesh and at 300 K, this sum has 0.55 states per eV and atom at the Fermi level.", "With one mean free path for all electrons, the resistivity times that path is 26.0 × 10⁻¹⁶ Ω m² at 8° from the normal to the ab plane, 31.4 at 8° from a and 56.6 along b, with a harmonic mean of 34.1.", "Each run chooses its own uniform k-mesh, which here has 5,520 points, so part of any difference from another run may be the mesh's."], "run_times": {"this_calculation": ["BoltzTraP2, band interpolation and Boltzmann transport, 4 runs (12 atoms, 8 bands): from 3 s (77 irreducible k-points) to 11 s (1,499 irreducible k-points) on 4 vCPUs (AMD EPYC), summing to 21 s."]}}], "notes_on_the_results": {"notes": ["The plasma frequency is 2.38 eV at 17° from the normal to the ab plane, 2.18 at 17° from a and 1.54 along b, with a root mean square of 2.07. On their own k-mesh, these sums have 0.56 states per eV and atom at the Fermi level.", "The resistivity times λ is 25.9 × 10⁻¹⁶ Ω m² at 7° from the normal to the ab plane, 31.3 at 7° from a and 57.3 along b, with a harmonic mean of 34.1."]}, "run_times": {"this_property": ["Our DFT code, r²SCAN single point with band energies, 8 runs (12 atoms, 150 k-points): from 16 s (bands at 205 k-points) to 37 s (bands at 750 k-points) on 16 vCPUs (AMD EPYC), summing to 3.5 min.", "BoltzTraP2, band interpolation and Boltzmann transport, 4 runs (12 atoms, 8 bands): from 4 s (77 irreducible k-points) to 15 s (1,499 irreducible k-points) on 4 vCPUs (AMD EPYC), summing to 29 s.", "Together these used 58 vCPU-minutes."]}}